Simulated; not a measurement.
{"formula": "Sc6RhZn3", "space_group": "P2_1/m", "property": "electric field gradients and quadrupole couplings", "method": {"name": "r²SCAN", "program": "dft", "known_error": "In our tests on 74 crystals, none a known magnet or with a U, 83 quadrupole couplings lay typically 10% from the measured ones, but small ones can be far off, and in four salts with nearly degenerate d orbitals Fe's Mössbauer splittings were mostly 1.6 to 3 times too large."}, "notes": ["The gradients are for atoms at rest. Vzz is the tensor's principal value of largest size. A coupling is the size of eQVzz/h, for the isotope's tabulated quadrupole moment Q (Stone, IAEA, INDC(NDS)-0833, 2021). A site's number counts its element's sites in the structure's order.", "The gradients are those of the magnetic state, whose order, uneven filling of the orbitals or slight distortion can give a site a gradient or an asymmetry that the structure's symmetry forbids. Where it makes a site's atoms differ, the largest is given. An NQR line leaves out the hyperfine field of that order, which would split it."], "caution": "Some of these results are doubtful; see the notes after them.", "values": {"sites": {"Sc1": {"Vzz_1e21_V_per_m2": -0.6, "asymmetry": 0.11, "Vzz_axis": "at 62° to its shortest bond (to Zn)", "isotope": "45Sc", "quadrupole_coupling_size_MHz": 3.17, "highest_NQR_line_MHz": 0.679}, "Sc2": {"Vzz_1e21_V_per_m2": -1.27, "asymmetry": 0.81, "Vzz_axis": "at 28° to its shortest bond (to Rh)", "isotope": "45Sc", "quadrupole_coupling_size_MHz": 6.75, "highest_NQR_line_MHz": 1.35}, "Sc3": {"Vzz_1e21_V_per_m2": 1.24, "asymmetry": 0.97, "Vzz_axis": "along b", "isotope": "45Sc", "quadrupole_coupling_size_MHz": 6.57, "highest_NQR_line_MHz": 1.27}, "Sc4": {"Vzz_1e21_V_per_m2": -2.53, "asymmetry": 0.01, "Vzz_axis": "at 14° to its shortest bond (to Rh)", "isotope": "45Sc", "quadrupole_coupling_size_MHz": 13.5, "highest_NQR_line_MHz": 2.89}, "Sc5": {"Vzz_1e21_V_per_m2": 0.94, "asymmetry": 0.21, "Vzz_axis": "at 35° to its shortest bond (to Rh)", "isotope": "45Sc", "quadrupole_coupling_size_MHz": 4.97, "highest_NQR_line_MHz": 1.06}, "Sc6": {"Vzz_1e21_V_per_m2": -2.21, "asymmetry": 0.2, "Vzz_axis": "along its bonds to Rh and Zn", "isotope": "45Sc", "quadrupole_coupling_size_MHz": 11.8, "highest_NQR_line_MHz": 2.51}, "Rh": {"Vzz_1e21_V_per_m2": -5.93, "asymmetry": 0.61}, "Zn1": {"Vzz_1e21_V_per_m2": 3.23, "asymmetry": 0.87, "isotope": "67Zn", "quadrupole_coupling_size_MHz": 9.54, "highest_NQR_line_MHz": 2.58}, "Zn2": {"Vzz_1e21_V_per_m2": -3.25, "asymmetry": 0.16, "isotope": "67Zn", "quadrupole_coupling_size_MHz": 9.6, "highest_NQR_line_MHz": 2.86}, "Zn3": {"Vzz_1e21_V_per_m2": -1.88, "asymmetry": 0.94, "isotope": "67Zn", "quadrupole_coupling_size_MHz": 5.53, "highest_NQR_line_MHz": 1.48}}}, "structure": {"cell": {"a": 8.243, "b": 4.748, "c": 10.365, "beta": 108.55}, "sites": [["Sc", "2e", 0.0306, 0.25, 0.4108], ["Sc", "2e", 0.2614, 0.25, 0.0009], ["Sc", "2e", 0.3732, 0.25, 0.3409], ["Sc", "2e", 0.3859, 0.25, 0.6353], ["Sc", "2e", 0.6566, 0.25, 0.1777], ["Sc", "2e", 0.8328, 0.25, 0.8334], ["Rh", "2e", 0.5423, 0.25, 0.9034], ["Zn", "2e", 0.0932, 0.25, 0.7171], ["Zn", "2e", 0.729, 0.25, 0.5275], ["Zn", "2e", 0.9827, 0.25, 0.1299]], "relaxed_in": "r²SCAN", "starting_structure": "a calculated one from the Alexandria database"}, "ground_state": {"method": "r²SCAN", "program": "dft", "energy_above_hull_meV_per_atom": 44, "magnetic_order": "ferromagnetic", "kind_of_order_is_decided_in_this_method": false}, "notes_on_the_results": {"notes": ["At Rh, Zn1, Zn2 and Zn3, a coarser mesh of k-points may change the gradient by up to a quarter, or by 0.04 × 10²¹ V/m² where it is small.", "Where the asymmetry is near 1, Vzz's sign and axis say little.", "The remaining notes are on the crystal's structure and ground state.", "The magnetic order is undecided, since a rougher run with opposed spins, which are slight within the atomic spheres, ended near or below parallel spins and wasn't followed up. DFT often gives a metal weak moments that the real one lacks, so this one's may not be real."]}, "run_times": {"this_property": ["r²SCAN single point with electric field gradients, 2 runs (20 atoms, spin-polarised): 95 s (240 k-points) and 4.8 min (480 k-points) on 16 vCPUs (Intel Xeon)."]}}